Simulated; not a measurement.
{"material": "amorphous Si₃N₄", "defect": "interstitial Pt", "method": "These results are calculated by density functional theory, in the hybrid HSE06 unless a key names another functional. The film is modelled by 6 periodic cells, with no surface, which were chosen from 32 for a low energy, a wide gap and few dangling bonds. First learned NEP potentials quenched them from the melt at about 20 K/ps and a chosen density, with springs against gas molecules, and the learned PET-MAD-S 1.6 annealed those. r²SCAN then aged each by keeping whichever of over 100 local disturbances lowered it, and r²SCAN+rVV10 relaxed it to zero stress. Plain r²SCAN then relaxed its atoms once more. Each site is a random hollow of a cell. The film only relaxes about the defect, and isn't melted or annealed with it, so an impurity that was there during growth may be bonded otherwise. The search can move the defect by a bond or more, and to another place at each charge. Our plane-wave PAW DFT code relaxed each charge at fixed volume and spin, first in r²SCAN (500 eV) from distorted starts and from the neighbouring charges' structures, and then in HSE06 (450 eV) from the best of those, at Γ. Spin–orbit coupling and zero-point motion are left out. Charged cells have Kumagai and Oba's correction, and vertical levels that of Gake et al., both in our own code, with the film's dielectric constants from perturbation theory in r²SCAN, at Γ in one to three of its cells.", "known_error": "In our tests, mostly on vacancies, H and main-group guests in oxides and nitrides, a site's thermodynamic level in HSE06 moved by 0.05 eV in VASP at the same structures (root mean square), by 0.2 in a cell four times as large, and by 0.2 with 60% more starts, which moved a mean of six sites by 0.1. Most hardly moved, and a few by 1 eV or more. Those starts moved HSE06's vertical levels by 0.4 eV, and formation energies in both HSE06 and r²SCAN by 0.2, apart from two sites in Si₃N₄. Where we compared them, HSE06's gaps of such cells lay from about 1.5 eV under measured ones (SiO₂ and AlN) to about 1 over (Nb₂O₅), so whether a level near an edge is in a real film's gap isn't settled.", "check_against_measurements": "We found no measured level of an identified defect in an amorphous nitride. In HSE06, eleven vertical levels in amorphous oxides were 0.9 eV from measured absorption, photoemission and detrapping energies (root mean square), which misses our bar of 0.6, though an absorption also has the attraction that these leave out. The error in a change was 1.2 eV, against 2.1 for predicting none. HSE06's thermodynamic levels in two silicate glasses failed against redox potentials in melts: under 80% of pairs were in order, and changes were worse than predicting none. A melt compensates each charge and these cells don't, and the errors follow the defect's charge, by about 1 eV for each unit.", "definitions": "A level is the Fermi level at which two relaxed charges are equal in energy, whatever barrier lies between them. A vertical level keeps the atoms of its first charge, and has no attraction between electron and hole. Each method's edges are its own highest filled and lowest empty levels of the same cell with nothing added. They can be tail states, and they and the film's own traps can lie on the miscoordinated atoms that a fast quench leaves. U is the level at which a charge gains an electron less that at which it loses one. It is given only at sites where every carrier is on or beside the defect, and the spin on the Pt changes in both steps with no bond between anions made or broken, so its mean needn't be the difference of the mean levels. A carrier counts as spread if under about half of it lies in a sphere of 15 atoms' volume. So small a cell can't hold a shallow, hydrogen-like state. A state with no unpaired electron is spin-restricted. Each method has its own state of each charge, which is the lowest that it found, except that one with a spread carrier has to be 0.7 eV lower to count, and one with a carrier trapped elsewhere 0.5 eV. Charges that weren't tried can be lower, as the film itself can trap further carriers. A bond is any contact within 0.45 Å of the covalent radii's sum that no third atom bridges at over 80°. Formation energies have the Fermi level at the method's own valence edge, and exchange atoms with fcc Pt. They leave out what the glass itself gained, where undoing the defect shows a gain. If the Pt held all the change, its formal valence would be the charge. An atom's spin or share is that in its Voronoi cell.", "charges_tried": ["+3", "+2", "+1", "0", "−1"], "charges_left_out_as_too_large_for_the_cell": ["+4"], "site": "2 of 6", "place_angstrom": [10.37, 8.35, 9.92], "the_host_cells_atoms_by_number_of_bonds_in_r2scan": {"N": {"2": 1, "3": 60, "4": 3}, "Si": {"4": 46, "5": 2}}, "structure_before_relaxing_made_from_the_r2scan_host": {"lattice_angstrom": [[10.619, -0.158, -0.106], [-0.158, 10.69, -0.141], [-0.106, -0.141, 10.479]], "positions_angstrom": {"N1": [0.55, 4.46, 7.62], "N2": [4.6, 6.64, 1.6], "N3": [0.06, 0.04, 9.48], "N4": [8.17, 7.61, 5.54], "N5": [5.01, 1.41, 7.91], "N6": [9.99, 6.92, 7.73], "N7": [3.79, 0.19, 2.84], "N8": [1.54, 6.43, 2.78], "N9": [5.34, 2.45, 2.53], "N10": [9.63, 4.79, 9.61], "N11": [8.57, 9.39, 0.23], "N12": [2.85, 2.61, 3.83], "N13": [8.96, 4.4, 1.33], "N14": [6.06, 8.9, 1.23], "N15": [9.39, 5.34, 3.94], "N16": [0.97, 1.73, 7.36], "N17": [8.9, 1.53, 7.37], "N18": [7.3, 2.91, 9.3], "N19": [1.65, 4.62, 5.12], "N20": [2.07, 8.1, 8.61], "N21": [0.48, 9.07, 1.73], "N22": [0.34, 3.34, 2.8], "N23": [2.88, 5.61, 7.9], "N24": [4.03, 3.67, 6.18], "N25": [1.42, 6.94, 6.08], "N26": [4.28, 9.87, 5.14], "N27": [3.47, 9.45, 0.34], "N28": [5.15, 1.53, 4.97], "N29": [1.36, 10.52, 4.1], "N30": [-0.05, 8.21, 4.43], "N31": [8.09, 2.64, 3.16], "N32": [10.11, 2.69, 4.92], "N33": [9.4, 1.93, 0.3], "N34": [3.03, 3.09, 8.62], "N35": [6.72, 2.96, 6.47], "N36": [8.3, 8.12, 2.8], "N37": [1.63, 1.11, 1.49], "N38": [6.93, 7.29, 7.66], "N39": [3.98, 5.3, 3.74], "N40": [2.85, 8.22, 4.15], "N41": [4.43, 7.19, 9.51], "N42": [4.89, 9.41, 8.45], "N43": [5.58, 4.73, 8.1], "N44": [5.77, 7.71, 4.06], "N45": [2.2, 6.57, 0.4], "N46": [4.1, 1.62, 0.25], "N47": [9.72, 0.06, 5.54], "N48": [6.36, 5.55, 5.37], "N49": [7.35, 0.08, 9.34], "N50": [6.81, -0.2, 6.52], "N51": [6.74, 5.3, 2.7], "N52": [0.83, 9.57, 6.78], "N53": [9.88, 0.44, 2.74], "N54": [7.0, 0.95, 1.13], "N55": [2.98, 3.95, 1.55], "N56": [4.83, 7.48, 6.45], "N57": [7.17, 5.92, -0.07], "N58": [9.87, 6.99, 0.83], "N59": [8.34, 4.55, 7.32], "N60": [5.41, 4.22, 0.36], "N61": [8.78, 9.35, 7.65], "N62": [2.68, 0.18, 8.81], "N63": [6.59, 10.54, 3.47], "N64": [0.72, 2.88, 10.04], "Si65": [0.19, 9.79, 5.16], "Si66": [4.62, 8.1, 0.63], "Si67": [0.58, 10.62, 2.52], "Si68": [3.36, 0.32, 1.18], "Si69": [1.91, 2.86, 2.38], "Si70": [5.16, 2.37, 6.41], "Si71": [6.01, 0.01, 8.06], "Si72": [3.22, 4.07, 4.69], "Si73": [8.54, 7.73, 7.23], "Si74": [5.89, 0.03, 5.09], "Si75": [6.84, 1.52, 2.72], "Si76": [4.31, 8.19, 5.04], "Si77": [7.69, 1.59, 10.31], "Si78": [8.51, -0.06, 6.72], "Si79": [5.98, 5.63, 1.19], "Si80": [5.6, 5.83, 3.87], "Si81": [3.21, 9.35, 9.07], "Si82": [0.13, 4.29, 4.31], "Si83": [1.45, 7.29, 4.33], "Si84": [6.7, 8.83, 2.92], "Si85": [3.69, 1.57, 9.02], "Si86": [9.71, 1.98, 3.33], "Si87": [8.93, 9.93, 9.21], "Si88": [9.95, 3.58, 0.15], "Si89": [8.23, 4.39, 2.87], "Si90": [1.65, 5.39, 6.66], "Si91": [4.47, 3.08, 1.15], "Si92": [3.94, 4.32, 7.79], "Si93": [1.3, 3.11, 8.44], "Si94": [10.22, 1.64, 6.21], "Si95": [6.99, 10.07, 0.37], "Si96": [4.25, 1.71, 3.57], "Si97": [9.39, 8.5, 1.46], "Si98": [3.05, 5.73, 2.02], "Si99": [9.09, 7.19, 4.14], "Si100": [6.51, 7.19, 5.89], "Si101": [0.37, 1.46, 0.15], "Si102": [1.14, 0.17, 8.07], "Si103": [8.85, 5.76, 0.32], "Si104": [7.93, 2.86, 7.65], "Si105": [2.77, 6.66, 9.3], "Si106": [0.94, 7.31, 1.36], "Si107": [5.31, 7.75, 8.09], "Si108": [6.71, 4.64, 6.7], "Si109": [2.96, 9.94, 4.0], "Si110": [6.38, 4.36, 9.57], "Si111": [0.9, 7.96, 7.35], "Si112": [9.78, 5.19, 8.0], "Pt113": [10.37, 8.35, 9.92]}}, "gap_in_hse06_ev": 4.48, "gap_in_r2scan_ev": 3.59, "levels": [{"charges": "+3/+2", "above_valence_edge_in_hse06_ev": -0.24, "below_conduction_edge_in_hse06_ev": 4.71, "above_valence_edge_in_r2scan_ev": -0.72, "notes_on_hse06": ["Here it lies below the valence edge, so charge +3 is at best metastable.", "Here a carrier lies mainly on the film's atoms beyond the defect's first neighbours at charge +3, in a trap that the film has anyway or that the defect made."]}, {"charges": "+2/+1", "above_valence_edge_in_hse06_ev": 1.62, "below_conduction_edge_in_hse06_ev": 2.85, "above_valence_edge_in_r2scan_ev": 0.73}, {"charges": "+1/0", "above_valence_edge_in_hse06_ev": 0.6, "below_conduction_edge_in_hse06_ev": 3.87, "above_valence_edge_in_r2scan_ev": 0.01}, {"charges": "0/−1", "above_valence_edge_in_hse06_ev": 3.51, "below_conduction_edge_in_hse06_ev": 0.97, "above_valence_edge_in_r2scan_ev": 2.9}, {"charges": "+2/0", "above_valence_edge_in_hse06_ev": 1.11, "below_conduction_edge_in_hse06_ev": 3.36, "above_valence_edge_in_r2scan_ev": 0.37}], "vertical_levels": [{"from_charge": "+2", "to_charge": "+1", "above_valence_edge_in_hse06_ev": 3.19, "below_conduction_edge_in_hse06_ev": 1.29}, {"from_charge": "+1", "to_charge": "+2", "above_valence_edge_in_hse06_ev": -0.23, "below_conduction_edge_in_hse06_ev": 4.71, "notes_on_hse06": ["Here it lies within the valence band."]}, {"from_charge": "+1", "to_charge": "0", "above_valence_edge_in_hse06_ev": 2.16, "below_conduction_edge_in_hse06_ev": 2.32}, {"from_charge": "0", "to_charge": "+1", "above_valence_edge_in_hse06_ev": -0.18, "below_conduction_edge_in_hse06_ev": 4.66, "notes_on_hse06": ["Here it lies within the valence band."]}, {"from_charge": "0", "to_charge": "−1", "above_valence_edge_in_hse06_ev": 4.24, "below_conduction_edge_in_hse06_ev": 0.24}, {"from_charge": "−1", "to_charge": "0", "above_valence_edge_in_hse06_ev": 2.75, "below_conduction_edge_in_hse06_ev": 1.73}], "u_by_charge_in_hse06_ev": {"+1": -1.02, "0": 2.91}, "states_in_hse06": [{"charge": "+3", "unpaired_electrons": 1, "carriers": "some trapped elsewhere in the film", "formation_energy_in_r2scan_ev": 1.82, "correction_included_in_hse06_ev": 2.69, "bonds_of_the_added_Pt": "N at 2.09, N at 2.10, N at 2.13, N at 2.17 Å", "atoms_with_most_spin": [{"atom": "N53", "spin": 0.73, "from_the_added_atom_angstrom": 4.4, "bonds": "Si at 1.72, Si at 1.72 Å"}, {"atom": "N47", "spin": 0.1, "from_the_added_atom_angstrom": 5.5, "bonds": "Si at 1.73, Si at 1.73, Si at 1.81 Å"}], "other_minima": [{"uncorrected_energy_over_this_in_hse06_ev": 0.35, "unpaired_electrons": 1}], "unpaired_electrons_tried_in_either_method": [1, 3], "starts": {"HSE06": 3, "r²SCAN": 22}, "largest_force_ev_per_angstrom": 0.013, "relaxed_positions_of_atoms_that_moved_over_0.15_angstrom": {"N3": [0.16, -0.07, 9.51], "N20": [2.1, 8.22, 8.46], "N45": [1.84, 7.05, 0.06], "N58": [9.77, 6.87, 1.07], "Si81": [3.33, 9.44, 9.0], "Si98": [3.21, 5.62, 2.34], "Si105": [2.77, 6.74, 9.17], "Si106": [0.85, 7.17, 1.42], "Pt113": [11.5, 8.61, 9.96]}}, {"charge": "+2", "unpaired_electrons": 0, "carriers": "on or beside the defect", "lowest_of_the_charges_tried_at_fermi_levels": "below 1.11 eV", "formation_energy_in_r2scan_ev": 1.1, "correction_included_in_hse06_ev": 1.46, "bonds_of_the_added_Pt": "N at 2.09, N at 2.10, N at 2.12, N at 2.16 Å", "other_minima": [{"uncorrected_energy_over_this_in_hse06_ev": 0.24, "unpaired_electrons": 0}, {"uncorrected_energy_over_this_in_hse06_ev": 1.05, "unpaired_electrons": 0}], "unpaired_electrons_tried_in_either_method": [0, 2], "starts": {"HSE06": 3, "r²SCAN": 20}, "largest_force_ev_per_angstrom": 0.008, "relaxed_positions_of_atoms_that_moved_over_0.15_angstrom": {"N3": [0.16, -0.06, 9.53], "N20": [2.1, 8.22, 8.45], "N45": [1.83, 7.05, 0.06], "N58": [9.77, 6.89, 1.07], "Si81": [3.32, 9.44, 9.0], "Si98": [3.21, 5.62, 2.34], "Si105": [2.76, 6.74, 9.17], "Si106": [0.84, 7.18, 1.42], "Pt113": [11.5, 8.61, 9.96]}}, {"charge": "+1", "unpaired_electrons": 1, "carriers": "on or beside the defect", "formation_energy_in_r2scan_ev": 1.83, "correction_included_in_hse06_ev": 0.56, "bonds_of_the_added_Pt": "N at 2.01, N at 2.17, Si at 2.29, N at 2.37, N at 2.52 Å", "atoms_with_most_spin": [{"atom": "Pt113", "spin": 0.57}, {"atom": "N27", "spin": 0.15, "from_the_added_atom_angstrom": 2.4, "bonds": "Si at 1.78, Si at 1.78, Si at 1.84, Pt at 2.37 Å"}], "unpaired_electrons_tried_in_either_method": [1, 3], "starts": {"HSE06": 2, "r²SCAN": 15}, "largest_force_ev_per_angstrom": 0.037, "relaxed_positions_of_atoms_that_moved_over_0.15_angstrom": {"N21": [0.31, 9.31, 1.78], "N45": [2.25, 6.16, 0.29], "N53": [9.79, 0.56, 2.86], "Si67": [0.49, 10.78, 2.61], "Si106": [1.01, 6.96, 1.17], "Pt113": [11.65, 8.62, 10.37]}}, {"charge": "0", "unpaired_electrons": 0, "carriers": "on or beside the defect", "lowest_of_the_charges_tried_at_fermi_levels": "above 1.11 eV and below 3.51 eV", "formation_energy_in_r2scan_ev": 1.84, "bonds_of_the_added_Pt": "N at 2.02, N at 2.14, Si at 2.33, Si at 2.33, N at 2.47, N at 2.48 Å", "other_minima": [{"uncorrected_energy_over_this_in_hse06_ev": 0.63, "unpaired_electrons": 0}], "unpaired_electrons_tried_in_either_method": [0, 2], "starts": {"HSE06": 2, "r²SCAN": 14}, "largest_force_ev_per_angstrom": 0.035, "relaxed_positions_of_atoms_that_moved_over_0.15_angstrom": {"N3": [0.19, 0.16, 9.44], "N21": [0.31, 9.29, 1.76], "N45": [2.24, 6.2, 0.3], "N47": [9.72, 0.06, 5.69], "N49": [7.06, 0.11, 9.37], "N53": [9.8, 0.54, 2.91], "N58": [9.83, 6.9, 1.03], "N61": [8.82, 9.31, 7.84], "Si67": [0.5, 10.77, 2.59], "Si78": [8.54, -0.06, 6.94], "Si87": [9.53, 9.38, 9.39], "Si106": [0.96, 6.99, 1.16], "Pt113": [11.56, 8.65, 10.27]}}, {"charge": "−1", "unpaired_electrons": 1, "carriers": "on or beside the defect", "lowest_of_the_charges_tried_at_fermi_levels": "above 3.51 eV", "formation_energy_in_r2scan_ev": 4.74, "correction_included_in_hse06_ev": -0.19, "bonds_of_the_added_Pt": "N at 2.03, N at 2.24, Si at 2.27, Si at 2.33, N at 2.49 Å", "atoms_with_most_spin": [{"atom": "Si87", "spin": 0.3, "from_the_added_atom_angstrom": 2.3, "bonds": "N at 1.73, N at 1.75, N at 1.77, Pt at 2.33 Å"}, {"atom": "Pt113", "spin": 0.28}], "unpaired_electrons_tried_in_either_method": [1], "starts": {"HSE06": 1, "r²SCAN": 22}, "largest_force_ev_per_angstrom": 0.041, "relaxed_positions_of_atoms_that_moved_over_0.15_angstrom": {"N3": [0.18, 0.14, 9.46], "N21": [0.3, 9.29, 1.85], "N42": [4.82, 9.35, 8.28], "N45": [2.26, 6.2, 0.32], "N49": [7.02, 0.11, 9.38], "N53": [9.8, 0.56, 2.93], "N58": [9.83, 6.9, 1.05], "N61": [8.76, 9.33, 7.81], "Si67": [0.49, 10.78, 2.62], "Si78": [8.52, -0.05, 6.92], "Si86": [9.67, 2.09, 3.45], "Si87": [9.55, 9.27, 9.35], "Si106": [0.98, 7.03, 1.17], "Pt113": [11.56, 8.66, 10.36]}}]}